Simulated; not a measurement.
{"material": "amorphous Hf₆₈Si₂₁La₁₁ oxide", "nominal_atomic_percent": {"Hf": 23.09, "La": 3.74, "O": 66.04, "Si": 7.13}, "how_its_cells_were_made": "The learned potential PET-MAD-S 1.6 cooled 6 melts of about 100 atoms (starting temperature 4200 to 4500 K) at 93 to 99 K/ps, with its pressure corrected to DFT's, to 45% of their starting temperature, and then to 300 K in a few ps. VASP, in r²SCAN+rVV10 without spin, then relaxed each glass's atoms and volume at 0 K. Springs kept the hot anions from pairing. So fast a quench leaves more disorder than a real glass has, and the composition may really crystallise or unmix.", "cells": 6, "density": {"method": "The volume that VASP's r²SCAN+rVV10 gave after the learned potential's quench.", "known_error": "It was 4% from the measured density (root mean square) in 45 oxide glasses and dense films.", "g_per_cm3": 7.52}, "thermal_conductivity": {"method": "Calculated by the harmonic theory of Allen and Feldman, in r²SCAN+rVV10 without spin, by our plane-wave PAW DFT code. That relaxed each cell's atoms again at its volume, to 0.003 eV/Å, and found its force constants by perturbation theory, at 500 eV and Γ. They were interpolated to 4×4×4 wavevectors, with the long-ranged forces of the Born charges. A mode's diffusivity sums its couplings to the others by the heat flux, and we gave that sum's delta function a Gaussian's standard deviation of 1.1 to 1.2 meV, which is four spacings of the lower half of the modes. The modes have Bose–Einstein statistics, and the structure is frozen at every temperature. Anharmonicity, the long free paths of sound waves, any electrons' heat and a film's interfaces are left out.", "known_error": "It usually reads low, and it failed its check on films. For about 55 bulk oxide glasses at room temperature, it gave a median 0.8 of the measured value, and 0.65 to 1.1 for eight in ten. About a quarter of those were measured as diffusivities, which we multiplied by our own heat capacities. For 19 oxide and nitride films the median was 0.8 too, but that range was 0.5 to 1.6, and it predicted the changes between one laboratory's films no better than assuming none. In–Zn and In–Ga–Zn oxides read 0.45 to 0.75, and no oxide of Hf or Zr could be checked. Other temperatures are nearly unchecked, and the cold values can be much lower still, as Si₃N₄'s was at 100 K.", "numerical_tests": "In tests on three to fourteen oxide cells each, other k-points, a higher cutoff or HSE06 moved the value at 300 K by under 2%. Twice the atoms moved Al₂O₃'s by 2%, and SiO₂'s by −1 ± 8%. VASP's force constants, with our own sum, agreed within 3% in two cells.", "cautions": ["Some of these results are doubtful; see the notes after them."], "at_300_k_w_per_m_k": 0.723, "its_standard_error_over_the_cells": 0.02, "by_cell_at_300_k_w_per_m_k": {"1": 0.722, "2": 0.746, "3": 0.725, "4": 0.645, "5": 0.779, "6": 0.719}, "thermal_diffusivity_at_300_k_mm2_per_s": 0.311, "by_temperature_w_per_m_k": {"100 K": 0.366, "150 K": 0.498, "200 K": 0.597, "250 K": 0.67, "300 K": 0.723, "400 K": 0.79, "500 K": 0.828, "600 K": 0.851}, "notes_on_the_results": {"cautions": ["In cell 3, some interpolated modes away from Γ are imaginary, and are left out."]}}, "minimum_thermal_conductivity": {"method": "Cahill and Pohl's formula, for comparison, with the speeds of sound from Voigt's averages of VASP's r²SCAN+rVV10 elastic constants. For those a learned potential proposed how the ions follow a strain.", "known_error": "For about 75 oxides and nitrides, the value at 300 K was a median 1.0 times the measured one, and 0.7 to 1.6 for eight in ten. Such cells' Young's moduli average about a fifth under the measured ones, so the speeds are probably a tenth low.", "longitudinal_and_transverse_speeds_km_per_s": [4.64, 2.42], "at_300_k_w_per_m_k": 0.87, "at_high_temperature_w_per_m_k": 0.95}, "thermodynamics": {"method": "Our harmonic sums over the same r²SCAN+rVV10 modes of our DFT code, at constant volume.", "known_error": "They weren't checked against measurements. They leave out anharmonicity, expansion, the glass transition and the configurational entropy.", "heat_capacity_j_per_g_k": {"100 K": 0.132, "150 K": 0.194, "200 K": 0.243, "250 K": 0.281, "300 K": 0.309, "400 K": 0.347, "500 K": 0.37, "600 K": 0.384}, "vibrational_entropy_at_300_k_j_per_k_and_mole_of_atoms": 19.8, "zero_point_energy_mev_per_atom": 73.5}, "vibrations": {"method": "Our sums over the same harmonic r²SCAN+rVV10 modes and Allen–Feldman diffusivities of our DFT code, with the cells pooled. A participation ratio is 1 where all atoms share a mode's energy equally.", "known_error": "They weren't checked against measurements. In four cells of various glasses, VASP's wavenumbers agreed within about 5 cm⁻¹ (root mean square). So small a cell describes the lowest band poorly, and overstates a localised mode's participation ratio.", "columns": ["per cent of the modes", "their mean diffusivity in mm²/s", "per cent of the conductivity at 300 K", "their mean participation ratio at Γ", "per cent of the infrared intensity at Γ, by the Born charges of every cell"], "by_wavenumber_per_cm": {"0 to 100": [10.3, 0.508, 22.9, 0.21, 1.1], "100 to 200": [18.2, 0.334, 25.7, 0.3, 5.1], "200 to 300": [15.1, 0.252, 14.8, 0.37, 13.6], "300 to 400": [12.6, 0.274, 12.1, 0.34, 19.2], "400 to 500": [12.8, 0.278, 10.8, 0.32, 17.1], "500 to 600": [10.8, 0.27, 7.5, 0.29, 13.5], "600 to 700": [6.3, 0.295, 3.9, 0.23, 6.7], "700 to 800": [4.4, 0.184, 1.4, 0.13, 4.8], "800 to 900": [3.4, 0.081, 0.3, 0.08, 5.4], "900 to 1000": [3.6, 0.088, 0.3, 0.08, 6.2], "1000 to 1100": [2.2, 0.145, 0.2, 0.06, 6.6], "1100 to 1200": [0.3, 0.062, 0.0, 0.03, 0.8]}}, "dielectric_response": {"method": "Perturbation theory in r²SCAN+rVV10 by our DFT code, on a shifted 2×2×2 mesh, with the ions' part from the harmonic modes at Γ. One soft mode can dominate that part in a cell, so these are medians over every cell.", "known_error": "These weren't themselves checked against measurements. In 356 oxide cells both constants were a median 2% above those of a method in VASP, whose static constant erred by about 25% against measured oxides. That one was 1.6 to 1.8 times too high for five of nine films with much La or Zr, and only 0.4 to 0.6 of the four highest measured constants, those of Nb₂O₅, SrTa₂O₆, LaLuO₃ and a bismuth borate.", "electronic_dielectric_constant": 3.84, "static_dielectric_constant": 17.8, "mean_born_charges_e": {"Hf": 4.85, "La": 4.24, "O": -2.31, "Si": 3.48}}, "run_times": ["r²SCAN+rVV10 relaxation, perturbation theory with a field and Allen–Feldman sums in our DFT code, 6 runs (98 to 100 atoms): 678 to 831 s each on 16 vCPUs (AMD EPYC)."]}